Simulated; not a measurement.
{"material": "amorphous SiO₂/largely crystalline HfO₂ with an oxide layer of 50% La and 50% Sc", "family": "dipole layers between amorphous silica and largely crystalline hafnia", "design": {"dopant": "La", "codopant": "Sc", "share": 50}, "added_cations_1e14_per_cm2": {"La": 3.63, "Sc": 3.63}, "method": "Learned potentials made this structure. NEP89 quenched the two films, and PET-MAD relaxed them, and then, with every mass set to 25 u, melted the middle of the stack at 5000 K, held it at 3200 K for 4.5 ps, cooled it to 1400 K in 9 ps and then to 100 K, and relaxed it. r²SCAN at 500 eV (PAW, Γ point, dipole correction) then relaxed it for up to 12 steps, towards 0.12 eV/Å. Atoms tagged 0 stayed where the potentials put them, and those tagged 2 moved as one body. The undoped stacks' and crystalline oxides' values were calculated beforehand in the DFT code, with the same PAW files. A threshold shift is the vacuum step of a blank, which is the same stack with a layer of HfO₂, less this stack's.", "check_against_measurements": "This method missed its check: for six elements, differences between mean shifts were 0.32 V off, where 0.25 was allowed and predicting no change gives 0.44. That supports a large change's direction, and not its size. The other quantities are unchecked. Measured with Sc alone, in other stacks: −0.05 V for a whole film of its oxide, with fixed charge taken out (Adachi et al., ECS Transactions 11(4), 157, 2007).", "limits": "There is no silicon channel, gate metal or fixed charge, and the layer was put at the interface by hand. The potentials have no explicit long-range electrostatics. PET-MAD's energies favour large dipoles more than r²SCAN's do, so it probably exaggerates differences between layers. The slab's free faces can set its gap. The melt's height is fixed by an assumed volume for each oxide, which the added thickness mostly repeats.", "note": "This is one small glass. Its step scatters from glass to glass by 0.6 to 1.2 V, depending on the layer, so only the mean of many is a prediction. A state's shares are as the DFT code divides it among the atoms, and another division would give other shares.", "zero_of_the_shifts": "The blank only adds HfO₂ to HfO₂, which should shift nothing, yet its vacuum step lies 0.26 ± 0.05 V from that of the stack with no layer, for an unknown cause. So the zero of these shifts is unsure by about that much, and those from the blank were mostly more negative than the measured ones.", "threshold_shift_of_all_cells_V": {"mean": -0.437, "standard_error": 0.065, "cells": 128, "mean_from_the_stack_with_no_layer": -0.172}, "r2SCAN": {"vacuum_step_hafnia_less_silica_eV": -1.145, "slab_gap_eV": 4.126, "highest_filled_state_shares": {"O": 0.95, "Si": 0.0, "Hf": 0.05, "Sc": 0.0, "La": 0.0}, "lowest_empty_state_shares": {"O": 0.33, "Si": 0.01, "Hf": 0.15, "Sc": 0.25, "La": 0.25}, "threshold_shift_V": -0.761, "largest_force_left_eV_per_angstrom": 0.09, "dopants": {"La": {"effective_coordination_number": 5.4, "oxygen_bond_angstrom": 2.437, "share_of_its_oxygens_on_Si": 0.5, "share_of_its_oxygens_on_Hf": 0.5}, "Sc": {"effective_coordination_number": 4.32, "oxygen_bond_angstrom": 2.035, "share_of_its_oxygens_on_Si": 0.65, "share_of_its_oxygens_on_Hf": 0.35}}, "Si_O_Si_bridges": 41, "oxygens_on_one_Si": 14, "O_O_bonds": 0}, "structure_from_the_learned_potentials": {"cell_angstrom": [10.5, 10.5, 29.0], "elements": "O O O O O Si O Si O O O O Si O Si O Si O Si O O O O Si O Si Si Si O Si O O O Si O Si Si O Si Si O O Si O O Si O Si O O O O O O O Si Si O O O O Si O O O O O O Si O O Si O Hf O O O O Hf Hf O O Hf O O Hf O O Hf O Hf O O O O O Hf O Hf O O O O O O O Hf O O O Hf Hf Hf O O Hf O Hf Hf O O O Hf Hf Hf O O O O O O Hf Hf Hf O O Hf O O O O O O Hf O Sc O Sc Sc O O La Sc O O O O O La O O La O La", "tags": "00010111010101100110000000010110111000000010110111001100010111111011110112222121121122112121222212112222122121122112121222111122211211121111121211111111111111111111", "positions_angstrom": [[1.98, 3.914, 7.842], [7.871, 2.614, 7.96], [5.545, 5.747, 6.464], [5.048, 7.966, 10.207], [4.013, 0.08, 5.884], [3.091, 3.151, 11.826], [2.584, 6.978, 10.306], [1.813, 5.791, 11.065], [9.98, 6.447, 5.082], [3.3, 0.452, 14.484], [4.756, 4.007, 8.232], [5.917, 1.866, 9.717], [0.583, 4.335, 8.572], [6.972, 9.763, 9.632], [3.551, 8.202, 10.81], [0.914, 9.46, 8.822], [7.845, 2.907, 6.345], [2.844, 4.768, 11.804], [2.001, 0.008, 9.433], [8.814, 4.104, 5.824], [8.344, 1.584, 5.51], [6.611, 7.559, 8.141], [1.002, 4.284, 5.428], [5.262, 9.753, 6.5], [1.362, 9.98, 6.308], [8.335, 0.04, 6.032], [10.143, 5.045, 5.923], [1.835, 0.323, 15.175], [5.351, 8.254, 5.877], [5.657, 4.204, 12.371], [0.566, 0.662, 14.169], [2.798, 0.661, 8.136], [9.55, 2.686, 12.82], [6.951, 0.728, 10.303], [4.488, 3.049, 12.774], [9.176, 7.733, 5.721], [5.084, 4.227, 6.662], [10.095, 8.07, 7.017], [2.203, 3.553, 6.254], [0.196, 9.522, 7.373], [6.27, 3.27, 6.094], [4.989, 9.603, 8.087], [7.323, 10.068, 13.085], [9.394, 0.018, 7.287], [8.479, 1.309, 10.118], [4.966, 3.217, 9.662], [2.123, 1.965, 5.949], [10.449, 5.839, 13.506], [6.66, 0.455, 11.87], [5.564, 4.31, 10.742], [6.756, 10.362, 6.371], [8.835, 9.25, 5.103], [9.97, 7.212, 14.221], [3.539, 8.229, 12.388], [10.26, 2.956, 8.744], [2.582, 0.539, 6.536], [6.294, 7.138, 6.594], [3.081, 9.636, 10.25], [7.734, 7.048, 5.913], [0.864, 6.305, 12.26], [8.566, 3.813, 10.517], [8.595, 3.806, 12.163], [9.019, 5.245, 12.852], [5.442, 5.488, 13.314], [1.15, 0.898, 10.459], [10.331, 5.324, 7.525], [3.537, 2.741, 10.309], [0.88, 5.006, 9.999], [8.776, 2.694, 9.313], [7.092, 3.536, 12.723], [3.7, 4.014, 5.846], [5.902, 8.692, 9.059], [6.689, 0.465, 14.374], [1.782, 7.416, 22.39], [5.279, 0.734, 23.918], [0.031, 1.047, 22.091], [5.278, 3.541, 23.856], [5.572, 5.758, 16.212], [8.782, 2.166, 22.385], [7.102, 10.168, 16.274], [10.36, 7.923, 18.04], [1.779, 0.734, 23.913], [5.182, 1.094, 18.647], [0.404, 5.374, 18.667], [5.283, 8.794, 23.864], [5.283, 7.418, 22.394], [5.658, 5.133, 18.824], [0.375, 0.125, 18.688], [3.532, 10.082, 23.489], [3.093, 6.896, 14.992], [0.033, 10.084, 23.487], [8.544, 4.873, 19.634], [3.531, 1.048, 22.098], [8.782, 5.981, 23.915], [5.277, 5.98, 23.917], [7.036, 8.826, 21.912], [1.878, 1.549, 18.412], [0.031, 6.3, 22.095], [9.04, 1.064, 18.541], [5.337, 7.607, 20.123], [1.78, 5.98, 23.911], [3.531, 6.301, 22.095], [1.778, 3.541, 23.85], [7.031, 6.302, 22.102], [4.881, 3.354, 15.428], [3.525, 3.57, 21.9], [0.029, 4.83, 23.48], [5.358, 10.069, 19.972], [0.031, 8.821, 21.909], [8.689, 2.406, 20.079], [10.39, 3.804, 19.74], [3.528, 4.83, 23.482], [5.28, 2.166, 22.388], [8.829, 10.136, 20.03], [8.522, 8.904, 15.638], [7.033, 10.084, 23.494], [6.485, 2.748, 18.032], [1.78, 2.166, 22.382], [7.129, 9.008, 19.856], [1.785, 8.792, 23.859], [8.78, 3.542, 23.854], [0.026, 3.572, 21.897], [5.497, 7.008, 17.807], [4.795, 3.951, 17.338], [10.49, 8.896, 19.781], [1.808, 8.05, 20.214], [7.03, 3.575, 21.902], [7.032, 1.051, 22.104], [8.783, 8.793, 23.867], [3.698, 2.489, 18.146], [3.662, 7.774, 18.023], [7.03, 4.831, 23.486], [6.855, 3.726, 19.771], [3.671, 8.819, 19.796], [8.886, 7.609, 20.276], [8.786, 0.735, 23.915], [9.054, 6.401, 18.37], [3.127, 4.917, 16.803], [5.482, 2.29, 20.293], [7.318, 7.674, 18.314], [5.934, 8.413, 16.24], [3.54, 8.824, 21.908], [1.634, 1.487, 16.309], [8.783, 7.42, 22.395], [7.133, 0.039, 18.298], [4.051, 5.238, 14.841], [1.496, 2.499, 20.128], [10.064, 9.193, 14.526], [4.957, 1.577, 14.745], [8.951, 10.092, 13.013], [8.725, 1.089, 16.505], [1.722, 6.77, 16.89], [0.325, 1.263, 12.171], [1.916, 2.4, 12.556], [3.192, 0.071, 18.827], [1.491, 9.283, 15.552], [10.411, 2.654, 18.021], [8.643, 5.72, 16.591], [7.541, 6.787, 14.877], [5.274, 0.703, 16.54], [0.521, 4.787, 14.591], [4.285, 8.691, 14.348], [6.672, 8.612, 13.343], [10.194, 2.762, 15.473]]}, "structure_after_r2SCAN": {"cell_angstrom": [10.5, 10.5, 29.0], "elements": "O O O O O Si O Si O O O O Si O Si O Si O Si O O O O Si O Si Si Si O Si O O O Si O Si Si O Si Si O O Si O O Si O Si O O O O O O O Si Si O O O O Si O O O O O O Si O O Si O Hf O O O O Hf Hf O O Hf O O Hf O O Hf O Hf O O O O O Hf O Hf O O O O O O O Hf O O O Hf Hf Hf O O Hf O Hf Hf O O O Hf Hf Hf O O O O O O Hf Hf Hf O O Hf O O O O O O Hf O Sc O Sc Sc O O La Sc O O O O O La O O La O La", "tags": "00010111010101100110000000010110111000000010110111001100010111111011110112222121121122112121222212112222122121122112121222111122211211121111121211111111111111111111", "positions_angstrom": [[1.98, 3.914, 7.842], [7.871, 2.614, 7.96], [5.545, 5.747, 6.464], [5.104, 8.021, 10.228], [4.013, 0.08, 5.884], [3.074, 3.237, 11.795], [2.639, 7.027, 10.231], [1.835, 5.87, 11.0], [9.98, 6.447, 5.082], [3.365, 0.656, 14.335], [4.756, 4.007, 8.232], [5.912, 1.89, 9.646], [0.583, 4.335, 8.572], [7.016, 9.808, 9.572], [3.59, 8.242, 10.791], [0.914, 9.46, 8.822], [7.845, 2.907, 6.345], [2.854, 4.859, 11.773], [2.001, 0.015, 9.426], [8.814, 4.104, 5.824], [8.344, 1.584, 5.51], [6.611, 7.559, 8.141], [1.002, 4.284, 5.428], [5.262, 9.753, 6.5], [1.362, 9.98, 6.308], [8.335, 0.04, 6.032], [10.143, 5.045, 5.923], [1.904, 0.51, 15.028], [5.351, 8.254, 5.877], [5.659, 4.308, 12.312], [0.603, 0.794, 14.05], [2.798, 0.661, 8.136], [9.555, 2.83, 12.753], [6.957, 0.775, 10.238], [4.48, 3.164, 12.736], [9.176, 7.733, 5.721], [5.084, 4.227, 6.662], [10.095, 8.07, 7.017], [2.203, 3.553, 6.254], [0.196, 9.522, 7.373], [6.27, 3.27, 6.094], [4.989, 9.603, 8.087], [7.361, 10.222, 12.998], [9.394, 0.018, 7.287], [8.487, 1.37, 10.126], [4.966, 3.234, 9.65], [2.123, 1.965, 5.949], [10.445, 6.011, 13.388], [6.621, 0.546, 11.794], [5.575, 4.354, 10.686], [6.756, 10.362, 6.371], [8.835, 9.25, 5.103], [9.973, 7.394, 14.076], [3.55, 8.269, 12.364], [10.26, 2.956, 8.744], [2.582, 0.539, 6.536], [6.294, 7.138, 6.594], [3.098, 9.673, 10.24], [7.734, 7.048, 5.913], [0.869, 6.449, 12.143], [8.547, 3.907, 10.456], [8.586, 3.932, 12.102], [9.014, 5.384, 12.758], [5.46, 5.625, 13.199], [1.15, 0.933, 10.415], [10.331, 5.324, 7.525], [3.54, 2.776, 10.303], [0.901, 5.029, 9.978], [8.77, 2.742, 9.305], [7.092, 3.637, 12.679], [3.7, 4.014, 5.846], [5.934, 8.718, 9.052], [6.786, 0.662, 14.268], [1.864, 7.74, 22.211], [5.362, 1.057, 23.739], [0.114, 1.371, 21.912], [5.361, 3.864, 23.677], [5.549, 6.014, 16.072], [8.865, 2.49, 22.206], [7.173, 10.382, 16.16], [10.425, 8.188, 17.865], [1.862, 1.058, 23.734], [5.253, 1.364, 18.497], [0.468, 5.643, 18.482], [5.365, 9.118, 23.685], [5.365, 7.741, 22.216], [5.733, 5.393, 18.667], [0.468, 0.403, 18.552], [3.615, 10.406, 23.31], [3.092, 7.051, 14.86], [0.116, 10.408, 23.308], [8.626, 5.161, 19.471], [3.613, 1.372, 21.919], [8.864, 6.305, 23.736], [5.359, 6.304, 23.739], [7.118, 9.149, 21.734], [1.964, 1.825, 18.247], [0.114, 6.624, 21.917], [9.124, 1.328, 18.396], [5.414, 7.89, 19.946], [1.862, 6.304, 23.732], [3.613, 6.624, 21.916], [1.86, 3.865, 23.672], [7.113, 6.625, 21.924], [5.032, 3.57, 15.287], [3.607, 3.894, 21.722], [0.111, 5.154, 23.301], [5.424, 10.339, 19.813], [0.113, 9.145, 21.731], [8.775, 2.693, 19.914], [10.467, 4.08, 19.562], [3.61, 5.154, 23.303], [5.362, 2.49, 22.21], [8.91, 10.412, 19.863], [8.557, 9.099, 15.497], [7.115, 10.407, 23.315], [6.575, 3.009, 17.866], [1.862, 2.489, 22.203], [7.201, 9.295, 19.686], [1.867, 9.116, 23.68], [8.862, 3.866, 23.675], [0.109, 3.895, 21.718], [5.564, 7.262, 17.675], [4.892, 4.207, 17.166], [10.57, 9.17, 19.6], [1.881, 8.326, 20.046], [7.112, 3.898, 21.724], [7.114, 1.375, 21.925], [8.865, 9.117, 23.688], [3.777, 2.746, 17.974], [3.722, 8.015, 17.864], [7.112, 5.155, 23.308], [6.946, 4.004, 19.592], [3.736, 9.095, 19.619], [8.964, 7.901, 20.105], [8.868, 1.058, 23.736], [9.103, 6.682, 18.203], [3.149, 5.05, 16.6], [5.559, 2.587, 20.12], [7.39, 7.953, 18.157], [5.982, 8.645, 16.111], [3.622, 9.148, 21.729], [1.71, 1.68, 16.151], [8.865, 7.744, 22.216], [7.204, 0.315, 18.165], [4.001, 5.374, 14.678], [1.583, 2.8, 19.953], [10.111, 9.361, 14.416], [5.043, 1.787, 14.608], [8.988, 10.25, 12.882], [8.817, 1.28, 16.367], [1.789, 6.957, 16.778], [0.273, 1.36, 12.081], [1.871, 2.51, 12.492], [3.26, 0.346, 18.678], [1.598, 9.464, 15.411], [10.485, 2.913, 17.85], [8.636, 5.973, 16.456], [7.512, 6.973, 14.708], [5.342, 0.919, 16.405], [0.558, 4.988, 14.469], [4.271, 8.87, 14.311], [6.692, 8.78, 13.266], [10.258, 2.945, 15.32]]}, "run_times": ["melt and quench of 2 cells with the learned potential PET-MAD, 64 runs (164 atoms): 2,180 to 5,998 s each on 4 vCPUs (AMD EPYC, Intel Xeon).", "r²SCAN relaxation, 128 runs (164 atoms): 141 to 934 s each on 16 vCPUs (AMD EPYC, Intel Xeon).", "HSE06 single point, 4 runs (164 atoms): 595 to 769 s each on 16 vCPUs (AMD EPYC, Intel Xeon)."]}